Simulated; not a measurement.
{"formula": "LiGeBO4", "space_group": "I-4", "property": "point defect", "of": {"defect": "Mg on Li's site"}, "method": {"name": "HSE06 supercell at one k-point, with the atoms held where r²SCAN left them after a search in PBEsol, and corrected for its size", "program": "VASP 6.6.1, with our DFT code for the band gap and the permittivities, and pydefect 0.10.1 for the correction"}, "notes": ["Charges from +1 to −1 were calculated, in a supercell of 91 atoms whose images lie 10.1 Å apart. There, at one mean-value k-point, away from Γ, VASP relaxed ten defect structures with PBEsol, and then, with r²SCAN, the best at each charge that the defect held. A relaxation stops, often at its first step in the second functional, once it is predicted to gain under 4 meV more in the first or 8 meV in the second, and that gain is counted. One that runs out of steps may have up to 50 meV left. The size correction (after Kumagai and Oba) uses a static permittivity of 6.0 to 6.9 by axis.", "This Mg has its usual valence at a charge of +1, so at −1 the last electrons may be trapped on the host's atoms beside it, or lie in its own 3s shell. Only the nearest neighbours are listed, so longer bonds may be left out.", "The remaining notes are on the crystal's structure and ground state.", "The gap in r²SCAN is typically 20 to 30% too narrow, by our tests."], "caution": "Some of these results are doubtful; see the notes after them.", "values": {"host_band_gap_eV": 6.79, "stable_charges": [1, -1], "transition_levels": [{"charges": "+1/-1", "above_valence_band_eV": 5.35, "below_conduction_band_eV": 1.44}]}, "structure": {"cell": {"a": 4.496, "c": 6.909}, "sites": [["Li", "2a", 0, 0, 0], ["Ge", "2b", 0, 0, 0.5], ["B", "2c", 0, 0.5, 0.25], ["O", "8g", 0.1706, 0.287, 0.3679]], "relaxed_in": "r²SCAN", "starting_structure": "a measured one from the Crystallography Open Database"}, "ground_state": {"method": "r²SCAN", "program": "our DFT code", "energy_above_hull_meV_per_atom": 0, "magnetic_order": "none"}, "notes_on_the_results": {"notes": ["VASP then ran HSE06 on three of the defect's structures and on the perfect cell, with the atoms held. Those are the states that were stable in r²SCAN or might become so, and the hybrid hasn't tested any other charge. The valence-band top is the perfect cell's highest level, moved by r²SCAN's step from its k-point to the true top, and the gap of 6.8 eV is HSE06's by our DFT code.", "As the Fermi level rises through the gap, the defect's charge goes from +1 to −1. (+1/−1) lies 5.35 eV above the valence-band top and 1.44 eV below the conduction-band bottom. It takes more than one electron at once (negative U), and there the charge 0 lies 0.76 eV higher.", "Counting from the valence-band top, the study from r²SCAN's energies, in the same gap, has (+1/−1) at 5.29 eV.", "At a charge of +1, it has 4 O at 1.98 Å, where Li had 4 O at 1.99 Å. At a charge of −1, it has 4 O at 1.92 to 2.10 Å, where Li had 4 O at 1.99 Å, and one O atom has moved 1.1 Å off its site.", "At a charge of −1 the extra electrons spread widely from each of the search's usual starting structures that settled in PBEsol, whose conduction band lies too low. So three distorted starting structures were relaxed again at a k-point where that band lies 0.58 eV higher. The lowest structure that kept those electrons localised was relaxed in r²SCAN at the usual k-point, and kept them there too.", "HSE06 often makes so wide a gap too narrow, by a few tenths of an eV or, in the widest, by over 2 eV, so levels may lie further from one edge or both than is given, and one just inside the true gap may be missed."], "on_the_method": {"known_error": "Twenty donors' levels were 0.13 eV from measured ones on average, but the eight deeper than 0.1 eV were 0.3 off and the worst 1.2."}}, "run_times": {"this_property": ["Our DFT code, r²SCAN single point (7 atoms, 5×5×5 k-mesh): 3 s on 4 vCPUs (AMD EPYC 9R45).", "Our DFT code, HSE06 single point with band energies (7 atoms, 75 k-points, bands at 3 k-points): 15 s on 16 vCPUs (AMD EPYC).", "Our DFT code, r²SCAN single point with band energies (7 atoms, 245 k-points, bands at 4 k-points): 6 s on 4 vCPUs (AMD EPYC).", "Our DFT code, r²SCAN DFPT Γ-point phonons, permittivity and Born charges with their ground state (7 atoms, 5×5×5 k-mesh, further k-points of its own for the field's response): 13 s on 4 vCPUs (AMD EPYC 9R45).", "pydefect, finite-size charge corrections, 12 runs: 2 s each on 4 vCPUs (Intel Xeon), summing to 24 s.", "Its runs, timed or not, include those on the perfect crystal, and the semilocal search for the defect's structures."]}}